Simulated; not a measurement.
{"formula": "InPO4", "space_group": "Cmcm", "property": "Seebeck coefficient against doping and temperature", "of": {"carriers": "holes"}, "method": {"name": "Boltzmann equation at a constant relaxation time, on HSE06's bands with spin–orbit coupling, as our own script fitted them to its levels and r²SCAN's", "program": "The DFT code and BoltzTraP2 26.3.1"}, "notes": ["BoltzTraP2 interpolated the bands from 131 k-points that symmetry leaves distinct, and misses further points near the edges by about 1 meV.", "Each mass is that of one parabolic band with as many holes and the same conductivity or Seebeck coefficient.", "The values without an axis are for grains of all orientations side by side.", "While one sign of carrier conducts, the coefficient depends on how the relaxation time changes with energy, and not on its length. The second set of values has scattering in proportion to the density of states, which in doped crystals missed measurements by more, nearly always falling short, and sometimes had the wrong sign.", "Doping only moves the Fermi level in the static crystal's bands, which is crude at 10²¹ per cm³. Phonon drag and polarons are left out, and whether the crystal can be so doped or so heated isn't calculated.", "The remaining notes are on the crystal's structure and ground state.", "The gap in r²SCAN is typically 20 to 30% too narrow, by our tests."], "caution": "Some of these results are doubtful; see the notes after them.", "structure": {"cell": {"a": 5.334, "b": 8.029, "c": 6.813}, "sites": [["In", "4a", 0, 0, 0], ["P", "4c", 0, 0.3528, 0.25], ["O", "8f", 0, 0.2537, 0.0609], ["O", "8g", 0.239, 0.4666, 0.25]], "relaxed_in": "r²SCAN", "starting_structure": "a measured one from the Crystallography Open Database"}, "values": {"net_doping_per_cm3": [1e+18, 1e+19, 1e+20, 1e+21], "seebeck_coefficient_microvolt_per_K": {"300 K": [549, 352, 168, 57], "600 K": [653, 456, 264, 121], "900 K": [732, 534, 340, 174]}, "seebeck_coefficient_with_scattering_by_density_of_states_microvolt_per_K": {"300 K": [492, 297, 120, 9], "600 K": [582, 384, 192, 34], "900 K": [641, 443, 248, 72]}, "seebeck_coefficient_by_axis_microvolt_per_K": {"a": {"300 K": [546, 349, 164, 49], "600 K": [645, 448, 256, 117], "900 K": [726, 528, 335, 174]}, "b": {"300 K": [550, 353, 171, 64], "600 K": [661, 464, 273, 131], "900 K": [743, 545, 351, 184]}, "c": {"300 K": [554, 358, 174, 62], "600 K": [660, 462, 270, 119], "900 K": [731, 533, 338, 166]}}, "conductivity_over_relaxation_time_1e18_per_ohm_m_s": {"300 K": [0.018, 0.18, 1.7, 13], "600 K": [0.015, 0.15, 1.5, 12], "900 K": [0.012, 0.12, 1.2, 10]}, "conductivity_over_relaxation_time_by_axis_1e18_per_ohm_m_s": {"a": {"300 K": [0.027, 0.27, 2.5, 17], "600 K": [0.022, 0.22, 2.1, 16], "900 K": [0.017, 0.17, 1.7, 14]}, "b": {"300 K": [0.012, 0.12, 1.2, 9.7], "600 K": [0.011, 0.11, 1.1, 9.0], "900 K": [0.0091, 0.091, 0.89, 7.9]}, "c": {"300 K": [0.015, 0.15, 1.5, 13], "600 K": [0.014, 0.14, 1.3, 11], "900 K": [0.011, 0.11, 1.1, 9.4]}}, "fermi_level_below_the_valence_band_top_eV": {"300 K": [-0.1, -0.04, 0.03, 0.19], "600 K": [-0.26, -0.14, -0.01, 0.16], "900 K": [-0.46, -0.28, -0.1, 0.12]}, "conductivity_mass_in_electron_masses": {"300 K": [1.6, 1.6, 1.6, 2.1], "600 K": [1.8, 1.8, 1.9, 2.3], "900 K": [2.3, 2.3, 2.3, 2.7]}, "seebeck_mass_in_electron_masses": {"300 K": [1.5, 1.5, 1.6, 1.9], "600 K": [1.7, 1.7, 1.8, 2.3], "900 K": [2.1, 2.1, 2.2, 2.6]}, "highest_power_factor_over_relaxation_time_1e10_W_per_m_K2_s": {"300 K": 5.1, "600 K": 18, "900 K": 31}, "doping_at_that_power_factor_per_cm3": {"300 K": 2e+20, "600 K": 1e+21, "900 K": 1e+21}, "seebeck_coefficient_at_that_power_factor_microvolt_per_K": {"300 K": 137, "600 K": 121, "900 K": 174}, "gap_of_these_bands_eV": 4.46}, "ground_state": {"method": "r²SCAN", "program": "dft", "energy_above_hull_meV_per_atom": 0, "magnetic_order": "none"}, "notes_on_the_results": {"notes": ["The bands are r²SCAN's, corrected by a fit to HSE06's own levels at 48 k-points. Near the edges the fit misses a point that is left out of it by about 4 meV, on average.", "The bands have a gap of 4.46 eV, against a gap of 3.31 eV in r²SCAN with spin–orbit coupling.", "Within 0.3 eV of their top, the valence bands have maxima at the zone-boundary point k = (0, 1, 0) (one valley) and at Γ (one valley, 0.28 eV lower). Here k is in the reciprocal axes of the conventional cell. Valleys with a barrier of under 15 meV between them count as one.", "The highest power factor is sought among the dopings of 10¹⁷ to 10²¹ per cm³ that give the coefficient the carriers' own sign, and leave the Fermi level within 0.5 eV of the gap. At 600 and 900 K it is still rising at one of those limits."], "on_the_method": {"known_error": "In our only tests with gaps over 1 eV in r²SCAN, on three oxides and TiCoSb, whose gaps reach 2.2 eV, it fell short of all 14 measured coefficients, typically by a third."}}, "run_times": {"this_property": ["r²SCAN+SOC single point with band energies, 4 runs (12 atoms, 60 k-points): from 8 s (bands at 12 k-points) to 18 s (bands at 90 k-points) on 16 vCPUs (AMD EPYC), summing to 46 s.", "Gaussian-process model of a hybrid's correction to the bands, 3 runs: 1 to 2 s each on 4 vCPUs, summing to 4 s.", "HSE06+SOC single point with band energies, 2 runs (12 atoms, 36 k-points, light settings): 69 s (bands at 16 k-points) and 74 s (bands at 20 k-points) on 16 vCPUs (AMD EPYC).", "BoltzTraP2, band interpolation and Boltzmann transport (12 atoms, 7 bands, 131 irreducible k-points): 5 s on 4 vCPUs (Intel Xeon).", "BoltzTraP2, band interpolation and search for valleys (12 atoms, 7 bands, 131 irreducible k-points): 2 s on 4 vCPUs (Intel Xeon).", "Together these used 51 vCPU-minutes."]}}